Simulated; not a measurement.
{"formula": "TiIrPtGa", "space_group": "I-4m2", "property": "plasma frequency and Fermi velocity", "method": {"name": "r²SCAN", "program": "The DFT code and BoltzTraP2 26.3.1", "known_error": "In our tests on 28 metals, its plasma frequencies missed the measured ones by 13% in the median and were mostly too high, most of all in the magnets Fe and FeSn, at 1.7 and 2.6 times the measured."}, "notes": ["BoltzTraP2 interpolated the bands from 2041 irreducible k-points. The sums over the Fermi surface are at 300 K, without spin–orbit coupling. The plasma frequency is Drude's, unscreened. All electrons are taken to have one mean free path λ, which isn't calculated. Correlations that make electrons heavier are left out."], "structure": {"cell": {"a": 3.978, "c": 7.369}, "sites": [["Ti", "2a", 0, 0, 0], ["Ir", "2c", 0, 0.5, 0.25], ["Pt", "2d", 0, 0.5, 0.75], ["Ga", "2b", 0, 0, 0.5]], "relaxed_in": "r²SCAN", "starting_structure": "a calculated one from the Alexandria database"}, "values": {"plasma_frequency_eV": 2.26, "rms_fermi_velocity_1e5_m_per_s": 5.25, "resistivity_times_mean_free_path_1e-16_ohm_m2": 52.6, "lowest_plasma_frequency_eV": 1.58, "highest_plasma_frequency_eV": 3.23, "resistivity_times_mean_free_path_along_best_axis_1e-16_ohm_m2": 27.3, "resistivity_times_mean_free_path_along_worst_axis_1e-16_ohm_m2": 98.1}, "ground_state": {"method": "r²SCAN", "program": "dft", "energy_above_hull_meV_per_atom": 0, "magnetic_order": "none"}, "notes_on_the_results": {"notes": ["The plasma frequency is 1.58 eV in the ab plane and 3.23 along c, with a root mean square of 2.26. On their own k-mesh, these sums have 0.10 states per eV and atom at the Fermi level.", "The resistivity times λ is 98.1 × 10⁻¹⁶ Ω m² in the ab plane and 27.3 along c, with a harmonic mean of 52.6."]}, "run_times": {"this_property": ["r²SCAN single point with band energies, 6 runs (4 atoms, 800 k-points): from 13 s (bands at 163 k-points) to 23 s (bands at 851 k-points) on 4 vCPUs (AMD EPYC), summing to 1.8 min.", "r²SCAN single point with band energies (4 atoms, 800 k-points, bands at 2,041 k-points): 16 s on 16 vCPUs (AMD EPYC).", "BoltzTraP2, band interpolation and Boltzmann transport, 4 runs (4 atoms, 5 bands): from 10 s (301 irreducible k-points) to 36 s (2,041 irreducible k-points) on 4 vCPUs (AMD EPYC), summing to 73 s.", "Together these used 16 vCPU-minutes."]}}